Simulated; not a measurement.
{"formula": "Pd2IrO6", "space_group": "Pnnm", "property": "Bader charges", "method": {"name": "r²SCAN, with Bader's analysis of the density", "program": "our DFT code", "known_error": "In our tests on over 100 crystals, our DFT code's and VASP's mean charges of an element differed by 0.01 e in the median, and by about 0.3 e at most, in perchlorates, where our DFT code's match a calculation with all the electrons."}, "notes": ["A Bader charge is not an oxidation state: in a salt it's usually smaller, and in an alloy it also counts how the atoms share the space.", "Our own script averages the atoms' charges, and gives any maximum of the density on a bond between two like atoms of a non-metal or metalloid to those atoms.", "Electrons between the atoms, as in an electride, count as an atom's unless the density has a maximum there.", "The values leave out spin–orbit coupling.", "The remaining notes are on the crystal's structure and ground state.", "Without a U, r²SCAN can turn an insulating oxide or halide with moments into a metal.", "The magnetic orders were compared without spin–orbit coupling, which is strong on Ir, and can change which is lowest.", "r²SCAN can give a metal moments that are too large, or that the real one lacks, and can choose the wrong order."], "caution": "The crystal's structure or ground state is in some doubt; see the notes after the results.", "values": {"mean_charges_e": {"Pd": 1.51, "Ir": 2.01, "O": -0.84}, "mean_basin_volumes_Å3": {"Pd": 11.2, "Ir": 11.6, "O": 10.3}}, "structure": {"cell": {"a": 4.442, "b": 4.605, "c": 9.341}, "sites": [["Pd", "4e", 0, 0, 0.3335], ["Ir", "2a", 0, 0, 0], ["O", "4g", 0.2623, 0.3347, 0], ["O", "8h", 0.2307, 0.8483, 0.1649]], "relaxed_in": "r²SCAN", "starting_structure": "a calculated one from the Alexandria database"}, "ground_state": {"method": "r²SCAN", "program": "our DFT code", "energy_above_hull_meV_per_atom": 0, "magnetic_order": "ferromagnetic", "kind_of_order_is_decided_in_this_method": false}, "notes_on_the_results": {"notes": ["The remaining notes are on the crystal's structure and ground state.", "The crystal's relaxation began in space group P4_2/mnm with 18 atoms in the primitive cell, and didn't keep that symmetry.", "The magnetic order is undecided, since the lowest states are too close to rank with confidence."]}, "run_times": {"this_property": ["Our DFT code, r²SCAN single point with Bader charges (36 atoms, 256 k-points, spin-polarised): 3.7 min on 16 vCPUs (AMD EPYC)."]}}